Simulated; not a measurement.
{"formula": "Ba4CuNb3O12", "space_group": "Im-3m", "property": "effective masses", "method": {"name": "r²SCAN without spin–orbit coupling or phonons, as the bare bands' conductivity masses, averaged over each edge's carriers at 300 K", "program": "The DFT code and BoltzTraP2 26.3.1"}, "notes": ["The distance to the next band is the least at one k-point, among the states within 0.1 eV of the edge.", "The calculated cell is nearly 4 copies of a smaller one. That folds the bands, so the next band can be the same one, brought from another wavevector.", "The remaining notes are on the crystal's structure and ground state.", "r²SCAN binds monovalent Cu in oxides too weakly against divalent Cu and the metal, by about 0.1 eV for each Cu atom in our test against measurement. So it makes Cu₂O unstable against CuO and Cu, though the real one is stable.", "r²SCAN puts Cu's and Ag's filled d levels too high, so such a compound's gap is typically 0.8 to 1.5 eV too narrow, and can close."], "caution": "Some of these results are doubtful; see the notes after them.", "structure": {"cell": {"a": 8.24}, "sites": [["Ba", "8c", 0.25, 0.25, 0.25], ["Cu", "2a", 0, 0, 0], ["Nb", "6b", 0, 0.5, 0.5], ["O", "12d", 0.25, 0, 0.5], ["O", "12e", 0.2681, 0, 0]], "relaxed_in": "r²SCAN", "starting_structure": "a calculated one from the Alexandria database"}, "values": {"electron_mass_mₑ": 2.8, "electron_density_of_states_mass_mₑ": 6.0, "effective_density_of_conduction_states_at_300_K_per_cm3": 3.7e+20, "distance_to_the_next_conduction_band_eV": 0.0, "hole_mass_mₑ": 1.5, "hole_density_of_states_mass_mₑ": 8.2, "effective_density_of_valence_states_at_300_K_per_cm3": 5.9e+20, "distance_to_the_next_valence_band_eV": 0.0}, "ground_state": {"method": "r²SCAN", "program": "dft", "energy_above_hull_meV_per_atom": 67, "magnetic_order": "none"}, "notes_on_the_results": {"notes": ["Three bands meet at the conduction bottom, to within 5 meV.", "The gap of these bands, 0.20 eV, is well under HSE06's with spin–orbit coupling, 1.19, so their edges may be other states than the real ones, or have other shapes."], "on_the_method": {"known_error": "These bands' gap is far from HSE06's, which our tests don't cover, and a light band's mass can then be off by a factor of two or more."}}, "run_times": {"this_property": ["r²SCAN single point with band energies, 2 runs (20 atoms, 5×5×5 k-mesh): 15 s (bands at 1 k-point) and 16 s (bands at 16 k-points) on 4 vCPUs (AMD EPYC).", "r²SCAN single point with band energies, 5 runs (20 atoms, 5×5×5 k-mesh): from 12 s (bands at 96 k-points) to 22 s (bands at 320 k-points) on 16 vCPUs (AMD EPYC), summing to 78 s.", "BoltzTraP2, band interpolation and Boltzmann transport (20 atoms, 5 bands, 322 irreducible k-points): 9 s on 4 vCPUs (AMD EPYC).", "Together these used 23 vCPU-minutes."]}}